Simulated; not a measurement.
{"formula": "RbLuHgS3", "space_group": "Cmcm", "property": "spin–orbit splittings at the band edges", "method": {"name": "r²SCAN with spin–orbit coupling", "program": "dft", "known_error": "In our tests on 11 semiconductors with no atom heavier than tellurium, r²SCAN's split-off energies were typically 5% under the measured ones (in Carrier and Wei, arXiv:cond-mat/0403409), while its gaps are usually too narrow, and its spin splittings have had only one test against measurement (Sakano et al., arXiv:1205.3005)."}, "notes": ["The bands, and so the gap, were made self-consistent with spin–orbit coupling, with no atom moved.", "The crystal has an inversion, which with time reversal keeps every level twofold, so no band's spins are split.", "The remaining notes are on the crystal's structure and ground state.", "The gap in r²SCAN+rVV10 is typically 20 to 30% too narrow, by our tests."], "values": {"r²SCAN_gap_without_the_coupling_eV": 2.35, "r²SCAN_gap_with_the_coupling_eV": 2.34, "valence_top_at": "Γ", "conduction_bottom_at": "Γ", "valence_spin_splitting_meV": 0, "valence_spin_splitting_coefficient_α_eV_Å": 0, "conduction_spin_splitting_meV": 0, "conduction_spin_splitting_coefficient_α_eV_Å": 0}, "structure": {"cell": {"a": 4.018, "b": 14.731, "c": 10.499}, "sites": [["Rb", "4c", 0, 0.2655, 0.25], ["Lu", "4a", 0, 0, 0], ["Hg", "4c", 0, 0.5608, 0.25], ["S", "4c", 0, 0.9443, 0.25], ["S", "8f", 0, 0.3771, 0.5344]], "relaxed_in": "r²SCAN+rVV10", "starting_structure": "a calculated one from the Open Quantum Materials Database"}, "ground_state": {"method": "r²SCAN+rVV10", "program": "dft", "energy_above_hull_meV_per_atom": 46, "magnetic_order": "none"}, "notes_on_the_results": {"notes": ["Without the coupling, the valence edge at Γ has three levels within 130 meV. With it, the second pair of levels there lies 126 meV lower than the first, and the third 142 meV lower. The closest fit to one threefold level has a split-off energy of 6.1 meV. That doesn't count as a value, since the fit misses one of the levels by 9.6 meV.", "Without the coupling, the conduction edge isn't a threefold level that lies clear of the other bands, so it gets no split-off energy."]}, "run_times": {"this_property": ["r²SCAN single point, 2 runs (12 atoms): 13 s (48 k-points) and 22 s (144 k-points) on 4 vCPUs (Intel Xeon).", "r²SCAN single point with band energies, 2 runs (12 atoms, 48 k-points): 14 s (bands at 4 k-points) and 28 s (bands at 52 k-points) on 4 vCPUs (Intel Xeon).", "r²SCAN+SOC single point with band energies (12 atoms, 48 k-points, with a search for the band edges over many further k-points): 25 s on 16 vCPUs (Intel Xeon).", "Together these used 12 vCPU-minutes."]}}